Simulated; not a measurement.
{"formula": "C12H8Br2CuN4Se2", "space_group": "P-1", "property": "Bader charges", "method": {"name": "r²SCAN+rVV10, with Bader's analysis of the density", "program": "our DFT code", "known_error": "In our tests on over 100 crystals, our DFT code's and VASP's mean charges of an element differed by 0.01 e in the median, and by about 0.3 e at most, in perchlorates, where our DFT code's match a calculation with all the electrons."}, "notes": ["Sites are numbered by element in the order of the structure's list, and are given only where an element's atoms differ by 0.05 e or more.", "A Bader charge is not an oxidation state: in a salt it's usually smaller, and in an alloy it also counts how the atoms share the space.", "Our own script averages the atoms' charges, and gives any maximum of the density on a bond between two like atoms of a non-metal or metalloid to those atoms.", "The remaining notes are on the crystal's structure and ground state.", "Without a U, the gap in r²SCAN+rVV10 of a compound with moments on an open d shell can be several times too narrow.", "r²SCAN+rVV10 can choose the wrong magnetic order, or give one to a crystal that really has none."], "caution": "The crystal's structure or ground state is in some doubt; see the notes after the results.", "values": {"mean_charges_e": {"Cu": 0.96, "C": 0.17, "N": -1.2, "H": 0.08, "Se": 1.13, "Br": -0.56}, "charges_of_unlike_sites_e": {"C1": -0.02, "C2": -0.02, "C3": -0.02, "C4": -0.01, "C5": 0.57, "C6": 0.53, "C7": 0.53, "C8": 0.56, "C9": -0.03, "C10": -0.02, "C11": -0.03, "C12": -0.03, "N1": -1.18, "N2": -1.21, "N3": -1.22, "N4": -1.17}, "mean_basin_volumes_Å3": {"Cu": 12.9, "C": 10.4, "N": 13.7, "H": 6.4, "Se": 22.7, "Br": 36.3}}, "structure": {"cell": {"a": 8.284, "b": 9.558, "c": 10.189, "alpha": 94.29, "beta": 110.14, "gamma": 103.34}, "sites": [["Cu", "2i", 0.2392, 0.0356, 0.0281], ["C", "2i", 0.1323, 0.4702, 0.67], ["C", "2i", 0.1397, 0.4651, 0.8112], ["C", "2i", 0.1547, 0.3581, 0.5931], ["C", "2i", 0.1705, 0.3492, 0.877], ["C", "2i", 0.1844, 0.2347, 0.6571], ["C", "2i", 0.1919, 0.2294, 0.8007], ["C", "2i", 0.3089, 0.8243, 0.2334], ["C", "2i", 0.3108, 0.7949, 0.3713], ["C", "2i", 0.3467, 0.6646, 0.4171], ["C", "2i", 0.3517, 0.7262, 0.1479], ["C", "2i", 0.3835, 0.5713, 0.3301], ["C", "2i", 0.3888, 0.6035, 0.1972], ["N", "2i", 0.2071, 0.1193, 0.5924], ["N", "2i", 0.2174, 0.1058, 0.8465], ["N", "2i", 0.2694, 0.9483, 0.2017], ["N", "2i", 0.2788, 0.8956, 0.4487], ["H", "2i", 0.1105, 0.5664, 0.6247], ["H", "2i", 0.1208, 0.5569, 0.8676], ["H", "2i", 0.1516, 0.36, 0.486], ["H", "2i", 0.1759, 0.3462, 0.984], ["H", "2i", 0.3469, 0.6448, 0.5205], ["H", "2i", 0.3583, 0.7502, 0.0473], ["H", "2i", 0.4115, 0.4708, 0.3617], ["H", "2i", 0.4256, 0.5285, 0.1348], ["Se", "2i", 0.2396, 0.0394, 0.3509], ["Se", "2i", 0.2361, 0.9887, 0.7068], ["Br", "2i", 0.0044, 0.8121, 0.8904], ["Br", "2i", 0.4981, 0.2395, 0.1567]], "relaxed_in": "r²SCAN+rVV10", "starting_structure": "a measured one from the Crystallography Open Database"}, "ground_state": {"method": "r²SCAN+rVV10", "program": "our DFT code", "energy_above_hull_meV_per_atom": 331, "magnetic_order": "antiferromagnetic", "kind_of_order_is_decided_in_this_method": false}, "notes_on_the_results": {"notes": ["The remaining notes are on the crystal's structure and ground state.", "The magnetic order is undecided, since the lowest states are too close to rank with confidence.", "The gap depends on the order: in r²SCAN+rVV10 and on the same k-points, another state, with a net moment of 1.0 μB per formula unit, has a gap that is 0.05 eV narrower."]}, "run_times": {"this_property": ["Our DFT code, r²SCAN+rVV10 single point with Bader charges (58 atoms, 72 k-points, spin-polarised): 3.0 min on 16 vCPUs (AMD EPYC)."]}}